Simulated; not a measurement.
{"material": "amorphous SiO₂/largely crystalline HfO₂ with an oxide layer of 75% Yb and 25% Ti", "family": "dipole layers between amorphous silica and largely crystalline hafnia", "design": {"dopant": "Ti", "codopant": "Yb", "share": 75}, "added_cations_1e14_per_cm2": {"Ti": 1.81, "Yb": 5.44}, "method": "Learned potentials made this structure. NEP89 quenched the two films, and PET-MAD relaxed them, and then, with every mass set to 25 u, melted the middle of the stack at 5000 K, held it at 3200 K for 4.5 ps, cooled it to 1400 K in 9 ps and then to 100 K, and relaxed it. r²SCAN in VASP at 420 eV (PAW, Γ point, dipole correction) then relaxed it for up to 12 steps, towards 0.12 eV/Å. Atoms tagged 0 stayed where the potentials put them, and those tagged 2 moved as one body. A threshold shift is the vacuum step of a blank, which is the same stack with a layer of HfO₂, less this stack's. The learned potential is poor for open 4f shells, so it melted Lu in place of Yb, and only the DFT relaxation tells the two apart. There Yb is trivalent, with its 4f electrons held in the core, so their levels are left out of the gap. Our DFT code has no PAW file of Eu, Gd or Yb with 4f in the core, so VASP calculated these cells. The undoped ones are our DFT code's.", "check_against_measurements": "This method missed its check: for six elements, differences between mean shifts were 0.32 V off, where 0.25 was allowed and predicting no change gives 0.44. That supports a large change's direction, and not its size. The other quantities are unchecked. Measured with Ti alone, in other stacks: about +0.25 V for 1 nm of its oxide (Maeng et al., Applied Physics Letters 96, 082905, 2010). No measured shift was compared for Yb.", "limits": "There is no silicon channel, gate metal or fixed charge, and the layer was put at the interface by hand. The potentials have no explicit long-range electrostatics. PET-MAD's energies favour large dipoles more than r²SCAN's do, so it probably exaggerates differences between layers. The slab's free faces can set its gap. The melt's height is fixed by an assumed volume for each oxide, which the added thickness mostly repeats.", "note": "This is one small glass. Its step scatters from glass to glass by 0.6 to 1.2 V, depending on the layer, so only the mean of many is a prediction. A state's shares are of its weight inside VASP's PAW spheres, and another division would give other shares.", "zero_of_the_shifts": "The blank only adds HfO₂ to HfO₂, which should shift nothing, yet its vacuum step lies 0.26 ± 0.05 V from that of the stack with no layer, for an unknown cause. So the zero of these shifts is unsure by about that much, and those from the blank were mostly more negative than the measured ones. This layer's mean shift is negative from the blank and positive from the stack with no layer, so the calculation doesn't show which way it moves a threshold.", "threshold_shift_of_all_cells_V": {"mean": -0.137, "standard_error": 0.068, "cells": 126, "mean_from_the_stack_with_no_layer": 0.123}, "r2SCAN": {"vacuum_step_hafnia_less_silica_eV": -0.57, "slab_gap_eV": 3.152, "highest_filled_state_shares": {"O": 0.94, "Si": 0.0, "Hf": 0.06, "Yb": 0.0, "Ti": 0.0}, "lowest_empty_state_shares": {"O": 0.12, "Si": 0.0, "Hf": 0.04, "Yb": 0.04, "Ti": 0.79}, "threshold_shift_V": -0.314, "largest_force_left_eV_per_angstrom": 0.265, "dopants": {"Ti": {"effective_coordination_number": 3.73, "oxygen_bond_angstrom": 1.811, "share_of_its_oxygens_on_Si": 0.25, "share_of_its_oxygens_on_Hf": 0.5}, "Yb": {"effective_coordination_number": 4.99, "oxygen_bond_angstrom": 2.191, "share_of_its_oxygens_on_Si": 0.37, "share_of_its_oxygens_on_Hf": 0.59}}, "Si_O_Si_bridges": 43, "oxygens_on_one_Si": 10, "O_O_bonds": 0}, "structure_from_the_learned_potentials": {"cell_angstrom": [10.5, 10.5, 29.0], "elements": "O Si O O O O Si O O O Si O O Si O O Si Si Si O O Si O O O Si Si O Si O O O Si O O Si Si O O Si O Si O Si O O O O Si Si O O Si O O Si O O Si O O O O O O O Si O O O Si O O O Hf O O O O O Hf O O Hf O O Hf O O O Hf O O O Hf O O O Hf O Hf O O O O O O O O O O O Hf O O Hf Hf Hf O O Hf O O Hf Hf Hf Hf Hf Hf Hf O O O Hf Hf Hf O O O O O O Hf O O Yb Yb O O O O Ti O Ti O O Yb Yb Yb O O Yb O O O", "tags": "010010001011001101110100101100110100100110001000000100100001011101101111112212221112112212212112212111222112122222112122222121222111111121111212111111111111111111111", "positions_angstrom": [[7.891, 5.193, 6.378], [1.33, 0.897, 11.194], [6.822, 0.282, 8.108], [1.609, 0.13, 8.059], [2.112, 2.007, 10.184], [0.536, 1.276, 5.937], [8.693, 3.921, 7.043], [8.406, 7.182, 8.08], [4.205, 8.198, 11.77], [0.491, 7.145, 7.972], [9.24, 4.664, 10.15], [8.216, 1.884, 9.699], [2.058, 3.404, 5.428], [9.74, 7.282, 9.018], [9.907, 6.139, 10.1], [7.0, 8.888, 9.977], [4.563, 2.6, 8.317], [3.481, 9.146, 10.6], [4.855, 2.099, 14.445], [7.981, 4.929, 11.142], [5.439, 8.671, 7.812], [8.396, 8.997, 10.771], [3.94, 5.146, 5.29], [1.858, 6.798, 5.699], [2.131, 5.391, 9.635], [4.308, 0.776, 5.988], [6.887, 4.934, 12.313], [6.281, 1.344, 11.2], [6.03, 9.64, 8.962], [7.02, 7.79, 5.905], [6.083, 3.263, 19.483], [8.391, 2.384, 12.402], [7.302, 1.797, 8.374], [9.633, 8.705, 9.767], [4.41, 7.724, 5.544], [0.564, 7.515, 6.376], [4.482, 6.596, 11.531], [9.622, 7.086, 5.748], [4.414, 2.258, 5.24], [5.175, 2.497, 11.405], [8.534, 10.45, 11.446], [1.221, 1.483, 8.861], [6.127, 2.892, 8.415], [3.434, 6.524, 6.026], [3.638, 1.301, 15.2], [3.928, 3.719, 7.362], [5.436, 10.142, 5.631], [4.317, 1.161, 7.58], [8.194, 6.815, 6.499], [3.628, 3.622, 5.774], [8.135, 2.38, 7.09], [0.74, 4.257, 16.337], [0.884, 2.815, 6.358], [3.536, 6.479, 7.636], [0.187, 0.791, 9.977], [1.424, 10.497, 6.437], [8.848, 4.271, 8.603], [2.868, 0.084, 5.7], [5.616, 8.594, 6.195], [0.95, 1.652, 12.537], [0.703, 9.109, 6.118], [5.932, 6.386, 12.289], [3.238, 5.79, 12.229], [4.668, 9.981, 9.848], [10.112, 3.799, 6.269], [4.318, 2.709, 9.997], [3.148, 6.521, 9.171], [1.507, 2.741, 7.874], [4.574, 6.239, 9.98], [8.407, 7.958, 11.983], [7.918, 1.429, 11.241], [2.755, 8.056, 9.635], [9.156, 10.219, 14.272], [6.698, 0.86, 20.046], [10.084, 0.594, 22.231], [8.337, 9.978, 21.944], [2.112, 6.591, 17.689], [6.585, 9.656, 23.756], [8.336, 7.254, 21.752], [8.332, 2.004, 21.744], [1.204, 6.899, 19.556], [7.334, 6.241, 17.17], [2.335, 6.628, 15.063], [4.834, 8.508, 23.333], [10.056, 5.937, 20.143], [8.382, 4.102, 18.227], [1.333, 8.51, 23.337], [1.333, 4.731, 21.946], [6.283, 1.385, 14.885], [4.834, 9.979, 21.941], [8.333, 3.255, 23.331], [10.26, 3.115, 19.443], [8.334, 4.729, 21.944], [4.767, 3.54, 15.253], [8.255, 6.15, 19.031], [3.085, 1.963, 23.7], [3.088, 7.214, 23.709], [7.001, 9.786, 16.509], [6.584, 5.843, 22.235], [0.905, 4.796, 13.119], [10.001, 3.037, 17.364], [4.635, 1.316, 17.656], [4.832, 4.731, 21.945], [6.581, 7.215, 23.704], [6.583, 1.963, 23.698], [9.982, 6.649, 17.794], [3.037, 0.739, 20.112], [4.83, 7.255, 21.749], [4.664, 5.226, 17.514], [4.832, 2.005, 21.744], [10.08, 1.962, 23.703], [1.333, 9.98, 21.944], [3.083, 0.594, 22.229], [1.33, 7.257, 21.754], [2.358, 10.129, 11.262], [8.026, 2.464, 19.607], [8.335, 8.507, 23.335], [3.815, 6.852, 16.569], [3.082, 9.656, 23.757], [1.33, 2.007, 21.747], [4.832, 3.255, 23.33], [10.086, 9.654, 23.76], [10.081, 7.212, 23.713], [9.59, 9.716, 18.826], [10.083, 5.845, 22.238], [1.38, 1.936, 19.66], [1.332, 3.258, 23.332], [6.586, 0.592, 22.229], [3.082, 5.846, 22.237], [8.273, 0.634, 15.79], [5.034, 9.122, 14.293], [3.059, 5.929, 20.094], [3.394, 3.207, 19.177], [4.723, 4.888, 19.49], [0.658, 6.194, 16.335], [4.831, 1.596, 19.591], [6.583, 4.404, 23.758], [8.267, 8.243, 18.861], [5.241, 6.506, 15.084], [10.228, 0.682, 20.09], [7.585, 7.916, 14.482], [10.083, 4.403, 23.76], [9.462, 8.406, 13.604], [3.082, 4.404, 23.76], [4.414, 2.15, 12.819], [1.874, 4.047, 11.12], [3.26, 2.706, 16.861], [9.334, 2.44, 15.467], [5.733, 3.967, 11.739], [8.59, 1.447, 17.932], [4.2, 8.573, 17.148], [5.923, 7.746, 13.88], [10.331, 3.708, 10.831], [1.766, 6.377, 13.307], [6.496, 5.809, 20.019], [7.362, 4.792, 13.829], [4.98, 10.253, 16.162], [10.038, 2.973, 13.431], [8.275, 8.024, 16.584], [0.727, 8.74, 19.24], [1.309, 1.939, 17.631], [6.426, 4.878, 15.792], [9.923, 7.197, 15.132], [0.79, 7.769, 12.846], [9.606, 9.805, 16.871]]}, "structure_after_r2SCAN": {"cell_angstrom": [10.5, 10.5, 29.0], "elements": "O Si O O O O Si O O O Si O O Si O O Si Si Si O O Si O O O Si Si O Si O O O Si O O Si Si O O Si O Si O Si O O O O Si Si O O Si O O Si O O Si O O O O O O O Si O O O Si O O O Hf O O O O O Hf O O Hf O O Hf O O O Hf O O O Hf O O O Hf O Hf O O O O O O O O O O O Hf O O Hf Hf Hf O O Hf O O Hf Hf Hf Hf Hf Hf Hf O O O Hf Hf Hf O O O O O O Hf O O Yb Yb O O O O Ti O Ti O O Yb Yb Yb O O Yb O O O", "tags": "010010001011001101110100101100110100100110001000000100100001011101101111112212221112112212212112212111222112122222112122222121222111111121111212111111111111111111111", "positions_angstrom": [[7.891, 5.193, 6.378], [1.347, 0.889, 11.204], [6.822, 0.282, 8.108], [1.609, 0.13, 8.059], [2.135, 1.984, 10.175], [0.536, 1.276, 5.937], [8.693, 3.921, 7.043], [8.406, 7.182, 8.08], [4.218, 8.161, 11.689], [0.491, 7.145, 7.972], [9.266, 4.638, 10.132], [8.266, 1.876, 9.668], [2.058, 3.404, 5.428], [9.74, 7.282, 9.018], [9.875, 6.141, 10.107], [7.009, 8.9, 9.975], [4.563, 2.6, 8.317], [3.479, 9.131, 10.572], [4.928, 1.629, 14.355], [7.977, 4.813, 11.112], [5.439, 8.671, 7.812], [8.418, 8.985, 10.751], [3.94, 5.146, 5.29], [1.858, 6.798, 5.699], [2.145, 5.375, 9.645], [4.308, 0.776, 5.988], [6.91, 4.753, 12.298], [6.376, 1.264, 11.135], [6.03, 9.64, 8.962], [7.02, 7.79, 5.905], [6.117, 2.725, 19.338], [8.484, 2.367, 12.376], [7.302, 1.797, 8.374], [9.65, 8.723, 9.725], [4.41, 7.724, 5.544], [0.564, 7.515, 6.376], [4.525, 6.577, 11.489], [9.622, 7.086, 5.748], [4.414, 2.258, 5.24], [5.203, 2.33, 11.384], [8.603, 10.42, 11.443], [1.221, 1.483, 8.861], [6.127, 2.892, 8.415], [3.434, 6.524, 6.026], [3.713, 0.838, 15.113], [3.928, 3.719, 7.362], [5.436, 10.142, 5.631], [4.317, 1.161, 7.58], [8.194, 6.815, 6.499], [3.628, 3.622, 5.774], [8.135, 2.38, 7.09], [0.3, 3.844, 15.763], [0.884, 2.815, 6.358], [3.536, 6.479, 7.636], [0.195, 0.8, 9.988], [1.424, 10.497, 6.437], [8.848, 4.271, 8.603], [2.868, 0.084, 5.7], [5.616, 8.594, 6.195], [0.994, 1.674, 12.544], [0.703, 9.109, 6.118], [5.964, 6.237, 12.243], [3.31, 5.741, 12.208], [4.656, 9.989, 9.828], [10.112, 3.799, 6.269], [4.349, 2.624, 9.994], [3.148, 6.508, 9.166], [1.507, 2.741, 7.874], [4.597, 6.211, 9.939], [8.452, 7.875, 11.897], [8.013, 1.403, 11.216], [2.752, 8.049, 9.594], [9.203, 9.912, 14.229], [6.748, 0.345, 19.881], [10.135, 0.056, 22.028], [8.387, 9.44, 21.741], [2.116, 5.761, 17.538], [6.635, 9.118, 23.553], [8.386, 6.717, 21.549], [8.382, 1.467, 21.542], [1.3, 6.294, 19.379], [7.322, 5.872, 17.13], [2.401, 6.316, 15.024], [4.884, 7.971, 23.13], [10.132, 5.4, 19.949], [8.342, 3.652, 18.039], [1.383, 7.972, 23.134], [1.383, 4.194, 21.744], [6.333, 0.871, 14.765], [4.884, 9.441, 21.738], [8.384, 2.718, 23.128], [10.197, 2.575, 19.292], [8.385, 4.192, 21.742], [4.905, 3.054, 15.192], [8.303, 5.717, 18.932], [3.135, 1.425, 23.497], [3.139, 6.677, 23.506], [6.989, 9.276, 16.409], [6.634, 5.306, 22.032], [0.934, 4.746, 13.049], [9.93, 2.626, 17.184], [4.734, 0.824, 17.523], [4.882, 4.193, 21.742], [6.631, 6.678, 23.501], [6.633, 1.426, 23.495], [9.96, 6.077, 17.572], [3.037, 0.248, 19.918], [4.88, 6.718, 21.546], [4.711, 4.599, 17.41], [4.882, 1.467, 21.542], [10.13, 1.424, 23.5], [1.384, 9.442, 21.741], [3.134, 0.056, 22.026], [1.381, 6.72, 21.551], [2.362, 10.111, 11.25], [8.045, 1.977, 19.444], [8.386, 7.97, 23.132], [3.832, 6.286, 16.522], [3.133, 9.118, 23.554], [1.38, 1.469, 21.544], [4.883, 2.718, 23.127], [10.136, 9.117, 23.557], [10.131, 6.675, 23.51], [9.77, 9.144, 18.722], [10.134, 5.308, 22.035], [1.433, 1.533, 19.475], [1.382, 2.72, 23.13], [6.636, 0.055, 22.026], [3.133, 5.308, 22.034], [8.209, 0.202, 15.729], [5.04, 8.563, 14.251], [3.124, 5.379, 19.925], [3.46, 2.671, 19.086], [4.799, 4.331, 19.391], [0.647, 5.715, 16.118], [4.876, 1.046, 19.46], [6.633, 3.866, 23.555], [8.385, 7.75, 18.786], [5.31, 5.95, 15.145], [10.378, 0.147, 19.884], [7.738, 7.522, 14.413], [10.133, 3.865, 23.558], [9.531, 8.162, 13.519], [3.132, 3.866, 23.557], [4.467, 1.819, 12.757], [1.885, 3.999, 11.11], [3.45, 2.294, 16.777], [9.087, 2.043, 15.387], [5.722, 3.793, 11.81], [8.576, 1.047, 17.748], [4.171, 8.019, 17.087], [6.04, 7.2, 14.001], [10.395, 3.682, 10.719], [1.827, 6.309, 13.251], [6.545, 5.273, 19.87], [7.398, 4.638, 13.818], [4.958, 9.713, 16.089], [10.064, 2.904, 13.594], [8.364, 7.574, 16.487], [0.897, 8.122, 18.951], [1.369, 1.783, 17.438], [6.564, 4.356, 15.865], [10.08, 6.921, 15.004], [0.891, 7.731, 12.762], [9.633, 9.364, 16.81]]}, "run_times": ["melt and quench of 2 cells with the learned potential PET-MAD, 64 runs (165 atoms): 2,220 to 6,643 s each on 4 vCPUs (AMD EPYC, Intel Xeon).", "r²SCAN relaxation in VASP, 127 runs (165 atoms): 1,233 to 15,288 s each on 16 vCPUs (AMD EPYC, Intel Xeon).", "HSE06 single point in VASP, 4 runs (165 atoms): 1,239 to 1,842 s each on 16 vCPUs (AMD EPYC, Intel Xeon)."]}